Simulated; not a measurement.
{"formula": "C4H8O2S2", "space_group": "P2_1/c", "property": "spin–orbit splittings at the band edges", "method": {"name": "r²SCAN with spin–orbit coupling", "program": "dft", "known_error": "In our tests on 11 semiconductors with no atom heavier than tellurium, r²SCAN's split-off energies were typically 5% under the measured ones (in Carrier and Wei, arXiv:cond-mat/0403409), while its gaps are usually too narrow, and its spin splittings have had only one test against measurement (Sakano et al., arXiv:1205.3005)."}, "notes": ["The bands, and so the gap, were made self-consistent with spin–orbit coupling, with no atom moved.", "The crystal has an inversion, which with time reversal keeps every level twofold, so no band's spins are split.", "Coordinates of k are in the reciprocal axes of the conventional cell.", "The remaining notes are on the crystal's structure and ground state.", "In a crystal of molecules, the gap in r²SCAN+rVV10 was typically 35 to 45% narrower than by G₀W₀ in our tests."], "structure": {"cell": {"a": 6.244, "b": 6.312, "c": 8.949, "beta": 119.26}, "sites": [["C", "4e", 0.1211, 0.2221, 0.0605], ["C", "4e", 0.2752, 0.0258, 0.1379], ["H", "4e", 0.1115, 0.2309, 0.4398], ["H", "4e", 0.1903, 0.1461, 0.6509], ["H", "4e", 0.2591, 0.5368, 0.7459], ["H", "4e", 0.4677, 0.0596, 0.1788], ["O", "4e", 0.1791, 0.593, 0.326], ["S", "4e", 0.1938, 0.6893, 0.4852]], "relaxed_in": "r²SCAN+rVV10", "starting_structure": "a measured one from the Crystallography Open Database"}, "values": {"r²SCAN_gap_without_the_coupling_eV": 4.64, "r²SCAN_gap_with_the_coupling_eV": 4.64, "valence_top_at": "zone-boundary point k = (0.5, 0, 0)", "conduction_bottom_at": "Γ", "valence_spin_splitting_meV": 0, "valence_spin_splitting_coefficient_α_eV_Å": 0, "conduction_spin_splitting_meV": 0, "conduction_spin_splitting_coefficient_α_eV_Å": 0}, "ground_state": {"method": "r²SCAN+rVV10", "program": "dft", "energy_above_hull_meV_per_atom": 204, "magnetic_order": "none"}, "notes_on_the_results": {"notes": ["Without the coupling, neither edge is a threefold level that lies clear of the other bands, so no split-off energy is given."]}, "run_times": {"this_property": ["r²SCAN single point (32 atoms, 30 k-points): 9 s on 4 vCPUs (AMD EPYC).", "r²SCAN single point (32 atoms, 120 k-points): 8 s on 16 vCPUs (AMD EPYC).", "r²SCAN single point with band energies, 2 runs (32 atoms, 30 k-points): 5 s (bands at 21 k-points) and 8 s (bands at 76 k-points) on 16 vCPUs (AMD EPYC).", "r²SCAN single point with band energies (32 atoms, 30 k-points, bands at 10 k-points): 10 s on 4 vCPUs (AMD EPYC).", "r²SCAN+SOC single point with band energies (32 atoms, 30 k-points, with a search for the band edges over many further k-points): 13 s on 16 vCPUs (AMD EPYC).", "Together these used 10 vCPU-minutes."]}}